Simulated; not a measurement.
{"formula": "HgCdTe2", "space_group": "Cm", "property": "lattice thermal conductivity", "of": {"temperature_K": 300}, "method": {"name": "the phonons' Boltzmann equation with three-phonon, four-phonon and isotope scattering, and wave-like tunnelling between branches, on forces from r²SCAN+rVV10", "program": "The DFT code, phono3py 4.13 and FourPhonon 1.3, with our own scripts for the force constants", "known_error": "In our test of r²SCAN near 300 K on 7 crystals with such strongly damped phonons, it was typically a factor of 1.4 from the measured value, and mostly too low."}, "notes": ["Hg and Cd are ordered here on sites with like surroundings, over which a real sample may mix them at random. The conductivity is the ordered model's. Scattering by disorder is left out, so the disordered alloy's may be several times lower, above all where it mixes unlike masses.", "The conductivity is a mean over directions, for the perfect lattice as it is at 0 K, whether or not that survives to this temperature.", "The force constants were fitted to the forces in 178 randomly displaced supercells, with Born charges found by perturbation theory with r²SCAN.", "The strongest bonds set the cubic forces' share, which says little of a loosely held atom.", "The carriers' medians are weighted by the heat that each mode carries, and that of the free path needn't be the product of the other two. These medians follow whichever modes still carry the heat, so more scattering can raise them.", "Branches are counted from the lowest at each wavevector.", "The phonons' mesh has 1,350 wavevectors, and a listed mode's share of the heat is that of all its equivalent wavevectors together. The modes nearest Γ also stand for the longer waves that the mesh misses, so their shares, and those of the lowest frequencies, depend on the mesh. The four-phonon rates are sampled at random, so the lifetime and share of a mode that is scattered mostly that way can be far off.", "Tunnelling between branches is in the conductivity, and is left out of the shares of the heat and of the medians.", "The grains' walls are taken to scatter every phonon. The values by axis within one grain have the bulk crystal's tunnelling.", "An element's sites are numbered in the order in which the structure lists them.", "Wavevectors q are in the reciprocal axes of the conventional cell.", "The values leave out spin–orbit coupling.", "The remaining notes are on the crystal's structure and ground state.", "The ground state's two gaps alone don't show whether spin–orbit coupling has inverted the bands.", "With spin–orbit coupling a gap in r²SCAN+rVV10 is usually too narrow, unless the bands are inverted, so it needn't be nearer the real one than the gap without."], "caution": "Some of these results are doubtful; see the notes after them.", "structure": {"cell": {"a": 17.09, "b": 4.605, "c": 7.965, "beta": 117.7}, "sites": [["Hg", "2a", 0, 0, 0], ["Hg", "2a", 0.25, 0, 0.5845], ["Cd", "2a", 0.4999, 0, 0.4989], ["Cd", "2a", 0.7499, 0, 0.0842], ["Te", "2a", 0.1871, 0, 0.1875], ["Te", "2a", 0.437, 0, 0.77], ["Te", "2a", 0.6866, 0, 0.688], ["Te", "2a", 0.9367, 0, 0.271]], "relaxed_in": "r²SCAN+rVV10", "starting_structure": "a calculated one from the Alexandria database"}, "values": {"conductivity_W_per_m_K": 0.61, "conductivity_by_axis_W_per_m_K": {"a": 0.56, "b": 0.67, "c": 0.55}, "principal_conductivities_W_per_m_K": [0.53, 0.64, 0.67], "isotopically_pure_conductivity_W_per_m_K": 0.61, "conductivity_in_100_nm_grains_W_per_m_K": 0.5, "conductivity_by_axis_within_one_100_nm_grain_W_per_m_K": {"a": 0.44, "b": 0.57, "c": 0.46}, "frequency_below_which_heat_is_carried_in_100_nm_grains_cm-1": {"50%": 32, "90%": 78}, "percent_of_heat_by_the_lowest_three_branches_in_100_nm_grains": 33, "lattice_thermal_diffusivity_mm2_per_s": 0.52, "isochoric_heat_capacity_MJ_per_m3_K": 1.17, "heat_carriers": {"median_free_path_nm": 6.8, "median_speed_km_per_s": 1.2, "median_lifetime_ps": 5.6, "percent_of_heat_capacity_that_carries_half_the_heat": 1.9}, "frequency_below_which_heat_is_carried_cm-1": {"50%": 27, "90%": 75}, "percent_of_heat_by_frequency_cm-1": {"0 to 10": 22, "10 to 20": 20, "20 to 30": 12, "30 to 40": 13, "40 to 50": 6, "50 to 60": 7, "60 to 70": 6, "70 to 80": 7, "80 to 90": 5, "over 90": 2}, "percent_of_heat_by_branch": {"1": 17, "2": 23, "3": 5, "4": 3, "5": 4, "6": 3, "7 to 24": 45}, "modes_that_carry_the_most_heat": [{"branch": 2, "at": "q = (1/5, 0, 0)", "equivalent_wavevectors": 2, "frequency_cm-1": 5, "speed_km_per_s": 1.2, "lifetime_ps": 360, "percent_of_heat": 3.4}, {"branch": 2, "at": "q = (0, 1/15, 0)", "equivalent_wavevectors": 2, "frequency_cm-1": 6, "speed_km_per_s": 1.3, "lifetime_ps": 150, "percent_of_heat": 2.2}, {"branch": 2, "at": "q = (0, 0, 1/9)", "equivalent_wavevectors": 2, "frequency_cm-1": 8, "speed_km_per_s": 1.6, "lifetime_ps": 100, "percent_of_heat": 2.1}, {"branch": 2, "at": "q = (1/5, 0, −1/9)", "equivalent_wavevectors": 2, "frequency_cm-1": 7, "speed_km_per_s": 1.4, "lifetime_ps": 130, "percent_of_heat": 1.9}, {"branch": 2, "at": "q = (0, 1/15, 1/9)", "equivalent_wavevectors": 4, "frequency_cm-1": 10, "speed_km_per_s": 1.3, "lifetime_ps": 71, "percent_of_heat": 1.7}, {"branch": 1, "at": "q = (0, 1/15, 0)", "equivalent_wavevectors": 2, "frequency_cm-1": 6, "speed_km_per_s": 1.3, "lifetime_ps": 110, "percent_of_heat": 1.5}, {"branch": 1, "at": "q = (1/5, 1/15, 0)", "equivalent_wavevectors": 4, "frequency_cm-1": 8, "speed_km_per_s": 1.2, "lifetime_ps": 76, "percent_of_heat": 1.5}, {"branch": 2, "at": "q = (1/5, 1/15, −1/9)", "equivalent_wavevectors": 4, "frequency_cm-1": 9, "speed_km_per_s": 1.2, "lifetime_ps": 71, "percent_of_heat": 1.4}], "heat_capacity_weighted_anharmonic_linewidth_percent_of_frequency": 6.0, "that_linewidth_without_four_phonon_scattering_percent": 3.3, "cubic_forces_at_classical_thermal_displacements_percent_of_harmonic": 26, "four_phonon_percent_of_heat_carrying_phonons_scattering": 40, "tunnelling_percent_of_conductivity": 15}, "ground_state": {"method": "r²SCAN+rVV10", "program": "dft", "energy_above_hull_meV_per_atom": 9, "magnetic_order": "none"}, "notes_on_the_results": {"notes": ["The direction of the lowest principal value lies 27° from c.", "The conductivity would be 119% higher without four-phonon scattering, and 1% lower in the relaxation-time approximation. The rise without four-phonon scattering is more than those collisions' share suggests, partly since it rests on modes with little other scattering, which are sampled coarsely.", "Our own correction for the longest sound waves, which phono3py's mesh samples poorly, gives 9% of the conductivity.", "Tunnelling isn't calculated again for the mean values without four-phonon scattering, with one isotope of each element and in grains, but is held at 0.09 W/(m K).", "By the fitted force constants, the lowest optical mode at Γ is 16 cm⁻¹, moving the atoms mostly along b, with 71% of its kinetic energy on Hg (39% on Hg1 and 32% on Hg2) and 27% on Te (14% on Te2 and 12% on Te3); and the lowest mode of the waves that double the cell, at q = (1/2, 1/2, 1/2), is 15 cm⁻¹, with 72% of its kinetic energy on Hg (53% on Hg2 and 19% on Hg1) and 24% on Te. Under 40 cm⁻¹ the fit can be off by tens of cm⁻¹, and can hide a weak instability.", "At 300 K its phonons are strongly damped. Heat then also shifts their frequencies, which is left out, and can change the value by a third or more.", "A separate calculation of its harmonic spectrum, by frozen waves, found no imaginary mode at its own wavevectors.", "The remaining notes are on the crystal's structure and ground state.", "Another structure of this formula, one from the Materials Project in space group R3m, lies 5 meV per atom below the crystal.", "In r²SCAN+rVV10, a gap as narrow as this crystal's is often half the real one, or less."]}, "run_times": {"this_property": ["Drawing of randomly displaced supercells: 1 s on 4 vCPUs (AMD EPYC).", "r²SCAN+rVV10 single point, 182 runs: from 16 s (24 atoms, 18 k-points) to 86 s (40 atoms, 40 k-points) on 16 vCPUs (AMD EPYC), summing to 1.8 h.", "r²SCAN DFPT permittivity and Born charges with their ground state (8 atoms, 135 k-points, 675-point k-mesh for the density and further k-points of its own for the field's response): 2.4 min on 16 vCPUs (AMD EPYC).", "phono3py and FourPhonon, phonon Boltzmann transport with three-phonon scattering and randomly sampled four-phonon processes, after a fit of force constants to given forces (8 atoms, 1,350 three-phonon q-points): 6.2 min on 16 vCPUs (Intel Xeon).", "Together these used 32 vCPU-hours."]}}